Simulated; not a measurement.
{"formula": "RbMnHP3O10", "space_group": "C2", "property": "Bader charges", "method": {"name": "r²SCAN+U (U = 1.7 eV on Mn), with Bader's analysis of the density", "program": "our DFT code", "known_error": "In our tests on over 100 crystals, our DFT code's and VASP's mean charges of an element differed by 0.01 e in the median, and by about 0.3 e at most, in perchlorates, where our DFT code's match a calculation with all the electrons."}, "notes": ["Sites are numbered by element in the order of the structure's list, and are given only where an element's atoms differ by 0.05 e or more.", "A Bader charge is not an oxidation state: in a salt it's usually smaller, and in an alloy it also counts how the atoms share the space.", "Our own script averages the atoms' charges, and gives any maximum of the density on a bond between two like atoms of a non-metal or metalloid to those atoms.", "The remaining notes are on the crystal's structure and ground state.", "In our tests on oxides, the gap in r²SCAN with a U missed measured ones by 0.5 eV on average, and was about as often too wide as too narrow.", "r²SCAN+U can choose the wrong magnetic order, or give one to a crystal that really has none."], "caution": "The crystal's structure or ground state is in some doubt; see the notes after the results.", "structure": {"cell": {"a": 12.282, "b": 8.573, "c": 8.877, "beta": 107.04}, "sites": [["Rb", "4c", 0.2366, 0, 0.2634], ["Mn", "2a", 0, 0.3347, 0], ["Mn", "2b", 0, 0.8438, 0.5], ["H", "2a", 0, 0.7545, 0], ["H", "2b", 0, 0.2625, 0.5], ["P", "4c", 0.0303, 0.6215, 0.2291], ["P", "4c", 0.073, 0.1273, 0.7344], ["P", "4c", 0.235, 0.4368, 0.2885], ["O", "4c", 0.0071, 0.9968, 0.3459], ["O", "4c", 0.0308, 0.6808, 0.657], ["O", "4c", 0.0409, 0.492, 0.8705], ["O", "4c", 0.0495, 0.1718, 0.8862], ["O", "4c", 0.0641, 0.7478, 0.1311], ["O", "4c", 0.0751, 0.2613, 0.6228], ["O", "4c", 0.1474, 0.5488, 0.3403], ["O", "4c", 0.1703, 0.3266, 0.1647], ["O", "4c", 0.1872, 0.8713, 0.5636], ["O", "4c", 0.1998, 0.0565, 0.7935]], "relaxed_in": "r²SCAN+U (U = 1.7 eV on Mn)", "starting_structure": "a calculated one from the Materials Project"}, "values": {"mean_charges_e": {"Rb": 0.93, "Mn": 1.98, "H": 0.67, "P": 3.88, "O": -1.52}, "charges_of_unlike_sites_e": {"O1": -1.47, "O2": -1.48, "O3": -1.47, "O4": -1.48, "O5": -1.5, "O6": -1.51, "O7": -1.6, "O8": -1.55, "O9": -1.55, "O10": -1.61}, "mean_basin_volumes_Å3": {"Rb": 28.3, "Mn": 7.8, "H": 1.2, "P": 2.9, "O": 16.7}}, "ground_state": {"method": "r²SCAN+U", "program": "our DFT code", "energy_above_hull_meV_per_atom": 0, "magnetic_order": "ferromagnetic", "kind_of_order_is_decided_in_this_method": false}, "notes_on_the_results": {"notes": ["The basins leave out 5% of the cell, where the density is under 0.001 electrons per bohr³.", "The remaining notes are on the crystal's structure and ground state.", "The magnetic order is undecided, since the lowest states are too close to rank with confidence.", "The gap depends on the order: in r²SCAN+U and on the same k-points, another state, with opposed spins and no net moment, has a gap that is 0.08 eV wider."]}, "run_times": {"this_property": ["Our DFT code, r²SCAN+U single point with Bader charges (32 atoms, 96 k-points, spin-polarised): 93 s on 16 vCPUs (AMD EPYC)."]}}